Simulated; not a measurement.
{"formula": "CrPaCl6", "space_group": "C2/m", "property": "relaxed structure and formation energy", "method": {"name": "r²SCAN+U+rVV10 (U = 1 eV on Cr)", "program": "dft", "known_error": "On oxides and halides with a U in our tests, it missed measured formation enthalpies by 0.03 eV per atom and volumes by 2% on average."}, "notes": ["A learned potential took the relaxation's first steps, and DFT finished it. No distortion of lower symmetry was looked for, except any that an order of spins or orbitals brings, so the crystal may be unstable against one.", "The values with spin–orbit coupling rest on a further run, with no atom moved and the spins started along c. All the others leave it out. With Pa to Cm we haven't tested the coupling's effect on the formation energy against measurement, and it can differ much between functionals and between programs.", "The hull is built from a list of measured and predicted phases of these elements, in the same method. Most of those were relaxed by a learned potential and then loosely by DFT, which in a few left the potential's cell as it was.", "The energies of the metals with a U, and of O₂, F₂ and Cl₂, each have a shift that is fitted to measured formation enthalpies.", "A label such as Cl1 counts that element's sites, in the structure's order.", "The formation energy is relative to Cr's fitted energy, tetragonal Pa and Cl₂'s fitted energy.", "Our list of phases has no other structure of this formula, so none was compared.", "Few compounds of Pa have been made, so a missing competing phase is likelier than usual.", "A partly filled 5f shell has several states in r²SCAN, and a calculation can end in one that is up to 0.1 eV per atom above the lowest, with another gap and another ranking of the magnetic orders.", "The moments on protactinium are the spins alone, without the orbital moment, which opposes the spin and is usually as large or larger. The real moments on protactinium, and their order, may be quite different, or they may vanish.", "Protactinium has no stable isotope, so this crystal is radioactive.", "With spin–orbit coupling a gap in r²SCAN+U+rVV10 is usually too narrow, so it needn't be nearer the real one than the gap without.", "r²SCAN+U+rVV10 can choose the wrong magnetic order, or give one to a crystal that really has none."], "caution": "Some of these results are doubtful; see the notes after them.", "values": {"formation_energy_eV_per_atom": -1.844, "energy_above_hull_meV_per_atom": 41, "band_gap_eV": 0.67, "gap_is_direct": false, "least_direct_gap_eV": 0.69, "density_g_per_cm3": 3.82, "volume_Å3_per_atom": 26.93, "magnetic_order": "ferromagnetic", "kind_of_order_is_decided_in_this_method": false, "net_moment_μB_per_formula_unit": 5.0, "formation_energy_with_spin_orbit_eV_per_atom": -1.841, "band_gap_with_spin_orbit_eV": 0.53, "dimensions_of_bonding": 2, "is_polar": false, "nearest_neighbours_Å": {"Cr–Cl": 2.42, "Pa–Cl": 2.59}, "neighbours": {"Cr": "6 Cl (4 at 2.42 and 2 at 2.73 Å) [CrCl₆ octahedron, uneven bonds]", "Pa": "6 Cl (2 at 2.59 and 4 at 2.69 Å) [PaCl₆ octahedron, angles 80 to 100°]", "Cl1": "1 Pa at 2.59 Å and 1 Cr at 2.73 Å", "Cl2": "1 Cr at 2.42 Å and 1 Pa at 2.69 Å"}, "shortest_distances_of_other_pairs_Å": {"Cr–Pa": 3.76}, "lowest_mixture_of_other_formulas": [{"formula": "PaCl4", "space_group": "I4_1/a", "share_of_atoms": 0.625, "formation_energy_eV_per_atom": -2.207, "structure_is_by_analogy": true}, {"formula": "CrCl2", "space_group": "Cmc2_1", "share_of_atoms": 0.375, "formation_energy_eV_per_atom": -1.348, "structure_is_by_analogy": true}], "energy_above_that_mixture_meV_per_atom": 41}, "structure": {"cell": {"a": 6.523, "b": 10.756, "c": 6.513, "beta": 109.45}, "sites": [["Cr", "2a", 0, 0, 0], ["Pa", "2d", 0, 0.5, 0.5], ["Cl", "4i", 0.2608, 0, 0.7481], ["Cl", "8j", 0.221, 0.16, 0.2295]], "relaxed_in": "r²SCAN+U+rVV10 (U = 1 eV on Cr)", "before_relaxation": {"source": "a calculated one from the Alexandria database", "space_group": "C2/m", "cell": {"a": 6.529, "b": 12.508, "c": 6.53, "beta": 110.41}, "sites": [["Cr", "2a", 0, 0, 0], ["Pa", "2d", 0, 0.5, 0.5], ["Cl", "4i", 0.2597, 0, 0.7414], ["Cl", "8j", 0.2314, 0.1405, 0.2325]]}}, "notes_on_the_results": {"notes": ["Through its 6 Cl, Cr shares edges with 2 Pa, and corners with 2 Pa. Through its 6 Cl, Pa shares edges with 2 Cr, and corners with 2 Cr.", "The strongest bonds, judged by their lengths, form layers, and the shortest contact between those is Cl–Cl at 3.66 Å.", "The PaCl₄ in the mixture lies 2 meV per atom below a measured form, which is in space group I4_1/amd (COD 4031206).", "The CrCl₂ in the mixture lies 2 meV per atom below a measured form, which is in space group Pnnm (COD 2310476).", "The magnetic order is undecided, since the lowest states are too close to rank with confidence.", "Occupations of the d shells' natural orbitals, out of 1 for each spin, with U = 1 eV on Cr: Cr, majority 0.99 × 2, 0.98, 0.96, 0.28 and minority 0.17, 0.09, 0.05, 0.04 × 2.", "The electrons with a U may settle in several states, and this is the lowest that a search found in this cell.", "The band gap is indirect, from the zone-boundary point k = (0, 0, 0.5) to the zone-boundary point k = (0, 1, 0.5). Both edges of the gap belong to the majority spin. The least direct gap within one spin lies at the zone-boundary point k = (0, 1, 0.5). r²SCAN puts the filled 5f levels of protactinium too high and the empty ones too low, so the real gap may be much wider than r²SCAN's, as it was by 1.5 to 2 eV in our tests of three dioxides. Here k is in the reciprocal axes of the conventional cell.", "Spin–orbit coupling changes the gap by at most a third, and on average narrows the direct gaps by under a third of the least one, so the bands are taken not to be inverted by it."]}, "run_times": {"relaxation_and_ground_state": ["The learned potential PET-OMat, first guess at the structure, which DFT may not use (8 atoms): 7 s on 4 vCPUs (AMD EPYC).", "r²SCAN+U+rVV10 single point, 9 runs (8 atoms, spin-polarised): from 21 s (3×3×3 k-mesh, light settings) to 87 s (36 k-points) on 4 vCPUs (Intel Xeon), summing to 7.5 min.", "r²SCAN+U+rVV10 single point, 13 runs (spin-polarised): from 13 s (16 atoms, 32 k-points, light settings) to 48 s (32 atoms, 16 k-points, light settings) on 16 vCPUs (Intel Xeon), summing to 5.6 min.", "r²SCAN+U+rVV10 search for the lowest filling of the orbitals, 2 runs (8 atoms, spin-polarised, light settings): 24 s (18 k-points) and 46 s (12 k-points) on 4 vCPUs (Intel Xeon).", "r²SCAN+U+rVV10 relaxation, 4 runs (spin-polarised): from 37 s (8 atoms, 100 k-points, 2 steps) to 3.4 min (8 atoms, 80 k-points, 13 steps) on 16 vCPUs (Intel Xeon), summing to 5.9 min.", "r²SCAN+U+rVV10 single point with band energies, 2 runs (8 atoms, 192 k-points, spin-polarised): 32 s (bands at 36 k-points) and 50 s (bands at 151 k-points) on 16 vCPUs (Intel Xeon).", "r²SCAN+U+rVV10 single point with band energies (8 atoms, 63 k-points, bands at 16 k-points, spin-polarised): 60 s on 4 vCPUs (Intel Xeon).", "r²SCAN+U+rVV10+SOC single point with band energies, 2 runs (8 atoms, 63 k-points): 65 s (bands at 16 k-points) and 3.0 min (with a search for the band edges over many further k-points) on 16 vCPUs (Intel Xeon).", "Together these used 5.2 vCPU-hours."]}}